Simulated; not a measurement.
{"formula": "NaYRuH6", "space_group": "F-43m", "property": "lattice thermal conductivity", "of": {"temperature_K": 300}, "method": {"name": "the phonons' Boltzmann equation with three-phonon, four-phonon and isotope scattering, and wave-like tunnelling between branches, on forces from r²SCAN", "program": "The DFT code, and phono3py 4.13, with our own scripts for the force constants, the four-phonon rates and the isotopes' scattering", "known_error": "In our test of r²SCAN near 300 K on 44 crystals that are bonded in three dimensions, it lay typically 13% above single crystals' measured values and 50% above polycrystals', and one in ten was off by a factor of 2. None of those was a metal or a magnet, or held hydrogen. Our first tests had four-phonon rates from the quartic constants alone. With this record's method, on r²SCAN's or r²SCAN+rVV10's forces from the DFT code, 68 crystals' conductivities near 300 K lay a median of 12% above their measured values, and missed them by a factor of 1.3 on average. Most of those have no molecular ion."}, "notes": ["The conductivity is a mean over directions, for the perfect lattice as it is at 0 K, whether or not that survives to this temperature.", "The force constants were fitted to the forces in 72 randomly displaced supercells, with Born charges found by perturbation theory with r²SCAN.", "The strongest bonds set the cubic forces' share, which says little of a loosely held atom.", "The carriers' medians are weighted by the heat that each mode carries, and that of the free path needn't be the product of the other two. These medians follow whichever modes still carry the heat, so more scattering can raise them.", "Branches are counted from the lowest at each wavevector.", "The phonons' mesh has 1,331 wavevectors, and a listed mode's share of the heat is that of all its equivalent wavevectors together. The modes nearest Γ also stand for the longer waves that the mesh misses, so their shares, and those of the lowest frequencies, depend on the mesh. The four-phonon rates are sampled at random, so the lifetime and share of a mode that is scattered mostly that way can be far off.", "Tunnelling between branches is in the conductivity, and is left out of the shares of the heat and of the medians.", "The grains' walls are taken to scatter every phonon.", "The crystal is taken as perfectly ordered, and any mixing of its elements on one kind of site, as in a solid solution, would usually lower the conductivity, and greatly if their masses differ widely.", "Hydrogen's zero-point motion is large, and its effect on the force constants is left out. In our test, r²SCAN gave LiH 1.5 times its measured conductivity, and NaH 3 times a pressed pellet's.", "Wavevectors q are in the reciprocal axes of the conventional cell.", "The remaining notes are on the crystal's structure and ground state.", "The gap in r²SCAN is typically 20 to 30% too narrow, by our tests."], "values": {"conductivity_W_per_m_K": 14, "isotopically_pure_conductivity_W_per_m_K": 14, "conductivity_in_100_nm_grains_W_per_m_K": 9.1, "frequency_below_which_heat_is_carried_in_100_nm_grains_cm-1": {"50%": 102, "90%": 182}, "percent_of_heat_by_the_lowest_three_branches_in_100_nm_grains": 84, "lattice_thermal_diffusivity_mm2_per_s": 6.5, "isochoric_heat_capacity_MJ_per_m3_K": 2.11, "heat_carriers": {"median_free_path_nm": null, "median_speed_km_per_s": 3.1, "median_lifetime_ps": null, "percent_of_heat_capacity_that_carries_half_the_heat": null}, "frequency_below_which_heat_is_carried_cm-1": {"50%": 98, "90%": 159}, "percent_of_heat_by_frequency_cm-1": {"0 to 40": 6, "40 to 60": 11, "60 to 80": 17, "80 to 100": 18, "100 to 120": 21, "120 to 140": 10, "140 to 160": 7, "160 to 180": 2, "180 to 200": 3, "over 200": 4}, "percent_of_heat_by_branch": {"1": 25, "2": 29, "3": 35, "4": 1, "5": 2, "6": 4, "7 to 27": 4}, "modes_that_carry_the_most_heat": [{"branch": 3, "at": "q = (3/11, 1/11, 1/11)", "equivalent_wavevectors": 24, "frequency_cm-1": 79, "speed_km_per_s": 5.1, "lifetime_ps": null, "percent_of_heat": null}, {"branch": 3, "at": "q = (1/11, 1/11, 1/11)", "equivalent_wavevectors": 8, "frequency_cm-1": 42, "speed_km_per_s": 5.5, "lifetime_ps": null, "percent_of_heat": null}, {"branch": 3, "at": "q = (5/11, 3/11, 1/11)", "equivalent_wavevectors": 48, "frequency_cm-1": 128, "speed_km_per_s": 3.6, "lifetime_ps": null, "percent_of_heat": null}, {"branch": 3, "at": "q = (4/11, 2/11, 0)", "equivalent_wavevectors": 24, "frequency_cm-1": 102, "speed_km_per_s": 4.5, "lifetime_ps": null, "percent_of_heat": null}, {"branch": 3, "at": "q = (3/11, 3/11, 1/11)", "equivalent_wavevectors": 24, "frequency_cm-1": 100, "speed_km_per_s": 4.6, "lifetime_ps": null, "percent_of_heat": null}, {"branch": 3, "at": "q = (2/11, 0, 0)", "equivalent_wavevectors": 6, "frequency_cm-1": 49, "speed_km_per_s": 5.5, "lifetime_ps": null, "percent_of_heat": null}, {"branch": 2, "at": "q = (1/11, 1/11, 1/11)", "equivalent_wavevectors": 8, "frequency_cm-1": 25, "speed_km_per_s": 3.3, "lifetime_ps": null, "percent_of_heat": null}, {"branch": 1, "at": "q = (1/11, 1/11, 1/11)", "equivalent_wavevectors": 8, "frequency_cm-1": 25, "speed_km_per_s": 3.3, "lifetime_ps": null, "percent_of_heat": null}], "heat_capacity_weighted_anharmonic_linewidth_percent_of_frequency": 0.94, "cubic_forces_at_classical_thermal_displacements_percent_of_harmonic": 19, "four_phonon_percent_of_heat_carrying_phonons_scattering": 29, "tunnelling_percent_of_conductivity": 1}, "structure": {"cell": {"a": 6.994}, "sites": [["Na", "4a", 0, 0, 0], ["Y", "4b", 0.5, 0.5, 0.5], ["Ru", "4c", 0.25, 0.25, 0.25], ["H", "24g", 0.0075, 0.25, 0.25]], "relaxed_in": "r²SCAN", "starting_structure": "a calculated one, made by putting other elements into a structure from the Materials Project or the Crystallography Open Database and relaxing it with the learned potential PET-OMat"}, "ground_state": {"method": "r²SCAN", "program": "dft", "energy_above_hull_meV_per_atom": 0, "magnetic_order": "none"}, "notes_on_the_results": {"notes": ["The isotopes' scattering is by Tamura's formula, with each atom's density of modes from our own sum over 37,037 wavevectors, in place of phono3py's widths.", "The four-phonon rates are our own sum of the golden rule. Beside the quartic constants, their amplitude has the cubic ones in second order, which cancel much of the quartic term where stiff bonds swing. Here four-phonon scattering still gives much of the mean linewidth. Small errors in the fitted constants can spoil that cancellation, so the linewidth may be too high, and the conductivity too low.", "Resonances, which the three-phonon rates already count, are subtracted from the four-phonon ones, and a rate that then falls below zero is set to zero.", "In a piezoelectric crystal single modes' lifetimes are sensitive to the dynamical quadrupoles, which are left out. So the listed modes have no lifetimes or shares of the heat, and only the speed is given for the carriers.", "The conductivity would be 79% higher without four-phonon scattering, and 3% lower in the relaxation-time approximation. The rise without four-phonon scattering is more than those collisions' share suggests, partly since it rests on modes with little other scattering, which are sampled coarsely.", "Our own correction for the longest sound waves, which phono3py's mesh samples poorly, gives 7% of the conductivity.", "By the fitted force constants, the lowest optical mode at Γ is 169 cm⁻¹, with 58% of its kinetic energy on Y and 39% on Ru; and the lowest mode of the waves that double the cell, at L, is 100 cm⁻¹, moving the atoms mostly across the wavevector, with 51% of its kinetic energy on Ru and 42% on Y. A mode can be low because its atoms are heavy, so these shares needn't show which atom is held most loosely.", "A separate calculation of its harmonic spectrum, by frozen waves, found no imaginary mode at its own wavevectors."]}, "run_times": {"this_property": ["Drawing of randomly displaced supercells: 1 s on 4 vCPUs (AMD EPYC).", "r²SCAN single point, 44 runs: from 4 s (27 atoms, 24 k-points) to 8 s (45 atoms, 12 k-points) on 4 vCPUs (AMD EPYC), summing to 4.5 min.", "r²SCAN single point, 32 runs: from 4 s (27 atoms, 60 k-points) to 10 s (45 atoms, 16 k-points) on 16 vCPUs, summing to 3.5 min.", "r²SCAN DFPT permittivity and Born charges with their ground state (9 atoms, 6×6×6 k-mesh, further k-points of its own for the field's response): 5 s on 4 vCPUs (AMD EPYC).", "phono3py and our own script, phonon Boltzmann transport with three-phonon scattering and randomly sampled four-phonon processes, after a fit of force constants to given forces (9 atoms, 1,331 three-phonon q-points): 25 min on 16 vCPUs (AMD EPYC).", "Together these used 7.9 vCPU-hours."]}}